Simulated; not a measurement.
{"material": "amorphous SiO₂/largely crystalline HfO₂ with an oxide layer of 50% Ca and 50% V", "family": "dipole layers between amorphous silica and largely crystalline hafnia", "design": {"dopant": "V", "codopant": "Ca", "share": 50}, "added_cations_1e14_per_cm2": {"Ca": 3.63, "V": 3.63}, "method": "Learned potentials made this structure. NEP89 quenched the two films, and PET-MAD relaxed them, and then, with every mass set to 25 u, melted the middle of the stack at 5000 K, held it at 3200 K for 4.5 ps, cooled it to 1400 K in 9 ps and then to 100 K, and relaxed it. r²SCAN at 500 eV (PAW, Γ point, dipole correction) then relaxed it for up to 12 steps, towards 0.12 eV/Å. Atoms tagged 0 stayed where the potentials put them, and those tagged 2 moved as one body. The undoped stacks' and crystalline oxides' values were calculated beforehand in the DFT code, with the same PAW files. A threshold shift is the vacuum step of a blank, which is the same stack with a layer of HfO₂, less this stack's.", "check_against_measurements": "This method missed its check: for six elements, differences between mean shifts were 0.32 V off, where 0.25 was allowed and predicting no change gives 0.44. That supports a large change's direction, and not its size. The other quantities are unchecked. No measured shift was compared for Ca. No measured shift was compared for V.", "limits": "There is no silicon channel, gate metal or fixed charge, and the layer was put at the interface by hand. The potentials have no explicit long-range electrostatics. PET-MAD's energies favour large dipoles more than r²SCAN's do, so it probably exaggerates differences between layers. The slab's free faces can set its gap. The melt's height is fixed by an assumed volume for each oxide, which the added thickness mostly repeats.", "note": "This is one small glass. Its step scatters from glass to glass by 0.6 to 1.2 V, depending on the layer, so only the mean of many is a prediction. A state's shares are as the DFT code divides it among the atoms, and another division would give other shares.", "zero_of_the_shifts": "The blank only adds HfO₂ to HfO₂, which should shift nothing, yet its vacuum step lies 0.26 ± 0.05 V from that of the stack with no layer, for an unknown cause. So the zero of these shifts is unsure by about that much, and those from the blank were mostly more negative than the measured ones.", "threshold_shift_of_all_cells_V": {"mean": -0.454, "standard_error": 0.074, "cells": 126, "mean_from_the_stack_with_no_layer": -0.197}, "r2SCAN": {"vacuum_step_hafnia_less_silica_eV": -1.448, "slab_gap_eV": 2.253, "highest_filled_state_shares": {"O": 0.94, "Si": 0.04, "Hf": 0.0, "V": 0.0, "Ca": 0.01}, "lowest_empty_state_shares": {"O": 0.27, "Si": 0.01, "Hf": 0.01, "V": 0.71, "Ca": 0.01}, "threshold_shift_V": 0.083, "largest_force_left_eV_per_angstrom": 0.076, "dopants": {"Ca": {"effective_coordination_number": 5.06, "oxygen_bond_angstrom": 2.372, "share_of_its_oxygens_on_Si": 0.32, "share_of_its_oxygens_on_Hf": 0.47}, "V": {"effective_coordination_number": 3.8, "oxygen_bond_angstrom": 1.707, "share_of_its_oxygens_on_Si": 0.2, "share_of_its_oxygens_on_Hf": 0.47}}, "Si_O_Si_bridges": 44, "oxygens_on_one_Si": 8, "O_O_bonds": 0}, "structure_from_the_learned_potentials": {"cell_angstrom": [10.5, 10.5, 30.0], "elements": "O O O O O Si Si O Si Si Si Si O O O O O O Si O O O Si O Si Si O Si Si O O O O O O Si O O O O Si O O O O Si Si Si O O O Si Si Si O O O O O O O Si O O O Si O O Si Si O O Hf O O O Hf Hf O O O O Hf O O Hf O O Hf O Hf O O O Hf O O O O O Hf Hf O O O O O O O Hf O O O O O O O Hf Hf Hf Hf O O O O O Hf O O Hf Hf O O Hf Hf O O Hf Hf O Hf Hf O O O V O O Ca O O Ca O V V O Ca Ca O O O O O O O V", "tags": "0001110111010010110000111011001110100011000101001010110000100111100011111221121121211121112222111222211222222112111211222111222222121121121112211111111111111111111111", "positions_angstrom": [[0.65, 7.372, 8.939], [7.923, 1.244, 9.168], [8.606, 9.774, 6.155], [2.426, 5.023, 13.589], [3.62, 10.311, 10.24], [7.15, 7.324, 10.181], [7.054, 9.508, 6.597], [5.815, 8.307, 10.22], [8.458, 2.796, 9.486], [5.612, 5.362, 11.968], [3.577, 5.791, 7.53], [1.649, 1.034, 13.238], [9.646, 9.429, 8.462], [1.666, 3.479, 5.603], [8.644, 7.923, 10.406], [0.365, 2.667, 7.701], [0.326, 6.276, 12.665], [4.501, 4.778, 10.935], [6.63, 6.561, 7.333], [2.725, 1.775, 7.224], [2.504, 6.864, 6.931], [7.392, 6.573, 8.777], [1.722, 3.933, 14.571], [1.904, 1.263, 11.633], [7.718, 3.577, 12.177], [6.426, 0.661, 8.905], [5.948, 0.359, 10.442], [9.797, 5.425, 13.644], [10.016, 9.482, 6.894], [9.395, 3.806, 5.83], [9.855, 2.658, 10.182], [6.822, 6.178, 11.262], [2.687, 7.136, 11.979], [0.58, 0.2, 6.711], [4.556, 9.023, 12.309], [1.262, 1.297, 7.714], [8.175, 3.65, 8.143], [7.003, 2.709, 5.904], [7.432, 3.465, 10.596], [3.169, 2.699, 9.887], [0.353, 3.848, 6.554], [1.536, 0.612, 9.143], [5.041, 6.431, 7.621], [4.904, 8.68, 18.997], [3.737, 4.37, 6.784], [3.916, 7.641, 12.934], [5.783, 1.675, 6.213], [3.136, 2.977, 6.219], [8.876, 4.597, 12.651], [4.432, 2.27, 5.486], [0.256, 0.3, 13.32], [7.929, 3.869, 6.556], [3.129, 4.341, 10.168], [2.656, 1.141, 10.219], [6.676, 9.743, 8.17], [6.801, 7.912, 6.428], [5.627, 1.62, 7.847], [6.175, 0.134, 5.771], [4.979, 6.437, 12.998], [0.434, 5.36, 7.171], [0.163, 8.031, 6.478], [10.089, 8.415, 9.693], [0.24, 9.131, 10.949], [6.31, 4.138, 12.78], [3.276, 7.774, 14.422], [0.928, 6.899, 7.384], [2.892, 5.455, 8.961], [7.207, 5.324, 6.446], [4.981, 9.59, 10.82], [1.843, 5.783, 12.285], [1.851, 4.696, 11.105], [2.524, 3.867, 15.934], [9.632, 5.891, 16.598], [1.457, 0.259, 22.501], [10.201, 8.364, 24.511], [6.609, 1.56, 20.829], [6.918, 8.052, 19.121], [3.204, 1.675, 22.985], [5.134, 9.389, 15.144], [1.383, 6.472, 16.169], [6.706, 0.306, 24.456], [9.778, 7.871, 17.104], [10.202, 6.924, 22.988], [5.823, 0.946, 13.452], [2.48, 4.103, 19.331], [2.355, 5.047, 17.509], [4.953, 8.038, 22.698], [1.342, 1.502, 18.71], [1.659, 0.38, 20.329], [2.948, 0.247, 13.843], [4.954, 9.512, 24.086], [8.465, 5.51, 22.502], [3.204, 0.306, 24.458], [8.45, 8.036, 22.7], [10.338, 2.701, 18.815], [3.172, 9.465, 20.596], [0.136, 4.462, 14.69], [6.7, 8.364, 24.514], [4.953, 2.79, 22.694], [6.705, 5.555, 24.457], [4.954, 4.261, 24.085], [1.396, 5.313, 20.478], [7.012, 6.789, 20.773], [10.206, 5.555, 24.461], [3.204, 5.556, 24.459], [3.204, 8.366, 24.512], [8.465, 0.258, 22.502], [1.456, 5.508, 22.502], [10.206, 0.304, 24.459], [10.197, 7.83, 19.068], [10.207, 1.245, 20.807], [8.454, 2.787, 22.699], [1.187, 9.14, 19.249], [4.508, 1.128, 15.974], [3.607, 6.459, 17.876], [1.453, 8.037, 22.701], [4.874, 0.83, 18.661], [2.978, 7.878, 19.168], [3.202, 6.926, 22.987], [6.701, 6.926, 22.988], [1.454, 9.511, 24.087], [8.061, 0.583, 15.142], [8.722, 6.342, 18.704], [10.138, 4.085, 20.307], [4.958, 0.263, 22.501], [10.206, 3.114, 24.509], [8.454, 9.51, 24.087], [6.702, 3.116, 24.51], [1.457, 2.787, 22.697], [1.456, 4.26, 24.086], [8.254, 0.487, 20.334], [3.206, 3.115, 24.511], [1.247, 6.47, 18.797], [4.945, 9.918, 17.235], [6.703, 1.677, 22.986], [10.177, 6.695, 20.866], [2.933, 6.688, 20.8], [8.457, 4.26, 24.086], [4.921, 10.417, 20.449], [0.154, 4.302, 17.531], [8.401, 5.337, 20.426], [10.205, 1.674, 22.985], [4.955, 5.511, 22.5], [3.316, 1.509, 20.854], [8.786, 9.22, 19.322], [2.168, 7.999, 15.762], [8.147, 9.874, 12.733], [9.174, 6.51, 14.649], [9.917, 0.746, 11.17], [6.726, 9.536, 20.55], [8.216, 2.122, 12.732], [10.142, 8.637, 13.112], [3.024, 8.93, 17.048], [6.613, 4.876, 17.791], [7.591, 0.688, 13.572], [7.087, 4.193, 19.396], [4.775, 3.014, 19.594], [8.872, 10.078, 16.979], [1.65, 2.501, 13.883], [6.827, 9.347, 17.45], [5.207, 4.032, 17.531], [0.956, 8.874, 15.161], [8.795, 1.448, 18.566], [7.907, 4.792, 16.612], [6.204, 6.496, 17.972], [4.575, 0.327, 14.522]]}, "structure_after_r2SCAN": {"cell_angstrom": [10.5, 10.5, 30.0], "elements": "O O O O O Si Si O Si Si Si Si O O O O O O Si O O O Si O Si Si O Si Si O O O O O O Si O O O O Si O O O O Si Si Si O O O Si Si Si O O O O O O O Si O O O Si O O Si Si O O Hf O O O Hf Hf O O O O Hf O O Hf O O Hf O Hf O O O Hf O O O O O Hf Hf O O O O O O O Hf O O O O O O O Hf Hf Hf Hf O O O O O Hf O O Hf Hf O O Hf Hf O O Hf Hf O Hf Hf O O O V O O Ca O O Ca O V V O Ca Ca O O O O O O O V", "tags": "0001110111010010110000111011001110100011000101001010110000100111100011111221121121211121112222111222211222222112111211222111222222121121121112211111111111111111111111", "positions_angstrom": [[0.65, 7.372, 8.939], [7.923, 1.244, 9.168], [8.606, 9.774, 6.155], [2.429, 5.024, 13.619], [3.6, 10.336, 10.302], [7.138, 7.332, 10.178], [7.054, 9.508, 6.597], [5.807, 8.321, 10.22], [8.444, 2.804, 9.488], [5.578, 5.392, 11.994], [3.577, 5.791, 7.53], [1.659, 1.069, 13.246], [9.646, 9.429, 8.462], [1.666, 3.479, 5.603], [8.639, 7.92, 10.406], [0.365, 2.667, 7.701], [0.312, 6.296, 12.721], [4.466, 4.808, 10.965], [6.63, 6.561, 7.333], [2.725, 1.775, 7.224], [2.504, 6.864, 6.931], [7.392, 6.573, 8.777], [1.71, 3.946, 14.611], [1.885, 1.337, 11.641], [7.688, 3.629, 12.163], [6.426, 0.661, 8.905], [5.935, 0.36, 10.436], [9.776, 5.415, 13.67], [10.016, 9.482, 6.894], [9.395, 3.806, 5.83], [9.843, 2.689, 10.181], [6.781, 6.199, 11.265], [2.661, 7.16, 12.049], [0.58, 0.2, 6.711], [4.565, 9.008, 12.335], [1.262, 1.297, 7.714], [8.175, 3.65, 8.143], [7.003, 2.709, 5.904], [7.41, 3.479, 10.585], [3.15, 2.726, 9.891], [0.353, 3.848, 6.554], [1.536, 0.612, 9.143], [5.041, 6.431, 7.621], [4.638, 9.019, 19.078], [3.737, 4.37, 6.784], [3.894, 7.657, 12.999], [5.783, 1.675, 6.213], [3.136, 2.977, 6.219], [8.805, 4.686, 12.644], [4.432, 2.27, 5.486], [0.238, 0.383, 13.312], [7.929, 3.869, 6.556], [3.104, 4.365, 10.187], [2.64, 1.168, 10.233], [6.676, 9.743, 8.17], [6.801, 7.912, 6.428], [5.627, 1.62, 7.847], [6.175, 0.134, 5.771], [4.957, 6.449, 13.049], [0.434, 5.36, 7.171], [0.163, 8.031, 6.478], [10.084, 8.411, 9.692], [0.236, 9.14, 10.943], [6.272, 4.15, 12.779], [3.278, 7.798, 14.507], [0.928, 6.899, 7.384], [2.892, 5.455, 8.961], [7.207, 5.324, 6.446], [4.968, 9.594, 10.841], [1.824, 5.797, 12.332], [1.83, 4.737, 11.124], [2.348, 4.038, 16.061], [9.384, 6.221, 16.696], [1.166, 0.655, 22.57], [9.91, 8.76, 24.58], [6.314, 1.94, 20.886], [6.662, 8.408, 19.216], [2.913, 2.072, 23.053], [5.03, 9.524, 15.256], [1.159, 6.655, 16.189], [6.415, 0.702, 24.525], [9.563, 8.213, 17.141], [9.911, 7.32, 23.056], [5.802, 0.93, 13.395], [2.196, 4.455, 19.436], [2.096, 5.302, 17.561], [4.662, 8.435, 22.766], [1.048, 1.846, 18.778], [1.388, 0.734, 20.4], [2.937, 0.184, 13.769], [4.663, 9.908, 24.155], [8.174, 5.907, 22.571], [2.912, 0.703, 24.526], [8.159, 8.433, 22.769], [10.052, 3.04, 18.927], [2.892, 9.82, 20.66], [0.109, 4.348, 14.568], [6.409, 8.761, 24.583], [4.662, 3.186, 22.763], [6.414, 5.951, 24.525], [4.663, 4.658, 24.154], [1.114, 5.694, 20.542], [6.716, 7.167, 20.865], [9.915, 5.952, 24.53], [2.913, 5.953, 24.528], [2.913, 8.763, 24.581], [8.174, 0.655, 22.571], [1.165, 5.905, 22.571], [9.915, 0.701, 24.528], [9.945, 8.202, 19.123], [9.924, 1.654, 20.87], [8.163, 3.184, 22.768], [0.94, 9.504, 19.286], [4.4, 1.329, 15.88], [3.29, 6.787, 17.873], [1.162, 8.433, 22.77], [4.584, 1.162, 18.706], [2.716, 8.222, 19.202], [2.911, 7.323, 23.055], [6.41, 7.322, 23.056], [1.163, 9.908, 24.156], [8.026, 0.619, 15.082], [8.409, 6.777, 18.799], [9.846, 4.482, 20.37], [4.667, 0.659, 22.57], [9.914, 3.511, 24.578], [8.163, 9.907, 24.155], [6.411, 3.512, 24.579], [1.165, 3.184, 22.766], [1.165, 4.657, 24.155], [7.964, 0.859, 20.412], [2.915, 3.511, 24.58], [0.955, 6.807, 18.842], [4.708, 10.236, 17.29], [6.412, 2.074, 23.055], [9.897, 7.093, 20.931], [2.65, 7.062, 20.848], [8.166, 4.657, 24.155], [4.636, 10.771, 20.515], [-0.118, 4.624, 17.598], [8.13, 5.736, 20.506], [9.914, 2.07, 23.054], [4.664, 5.908, 22.569], [3.032, 1.871, 20.912], [8.548, 9.602, 19.416], [2.108, 8.113, 15.799], [8.152, 9.935, 12.652], [9.143, 6.494, 14.689], [9.934, 0.772, 11.148], [6.457, 9.913, 20.624], [8.198, 2.182, 12.732], [10.132, 8.689, 13.087], [2.822, 9.213, 17.053], [6.329, 5.243, 17.883], [7.569, 0.726, 13.51], [6.812, 4.588, 19.492], [4.512, 3.341, 19.667], [8.64, 10.436, 17.087], [1.826, 2.471, 14.008], [6.593, 9.713, 17.561], [4.936, 4.376, 17.627], [0.957, 8.95, 15.068], [8.508, 1.814, 18.638], [7.643, 5.159, 16.726], [5.892, 6.852, 18.081], [4.527, 0.405, 14.497]]}, "run_times": ["melt and quench of 2 cells with the learned potential PET-MAD, 64 runs (166 atoms): 2,355 to 5,177 s each on 4 vCPUs (AMD EPYC, Intel Xeon).", "r²SCAN relaxation, 128 runs (166 atoms): 123 to 894 s each on 16 vCPUs (AMD EPYC, Intel Xeon).", "HSE06 single point, 4 runs (166 atoms): 862 to 1,132 s each on 16 vCPUs (Intel Xeon)."]}